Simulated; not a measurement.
{"material": "amorphous Si₃N₄", "defect": "Pt in place of Si", "method": "These results are calculated by density functional theory, in the hybrid HSE06 unless a key names another functional. The film is modelled by 6 periodic cells, with no surface, which were chosen from 32 for a low energy, a wide gap and few dangling bonds. First learned NEP potentials quenched them from the melt at about 20 K/ps and a chosen density, with springs against gas molecules, and the learned PET-MAD-S 1.6 annealed those. r²SCAN then aged each by keeping whichever of over 100 local disturbances lowered it, and r²SCAN+rVV10 relaxed it to zero stress. Plain r²SCAN then relaxed its atoms once more. Each site is a random Si atom of a cell. The film only relaxes about the defect, and isn't melted or annealed with it, so an impurity that was there during growth may be bonded otherwise. Our plane-wave PAW DFT code relaxed each charge at fixed volume and spin, first in r²SCAN (500 eV) from distorted starts and from the neighbouring charges' structures, and then in HSE06 (450 eV) from the best of those, at Γ. Spin–orbit coupling and zero-point motion are left out. Charged cells have Kumagai and Oba's correction, and vertical levels that of Gake et al., both in our own code, with the film's dielectric constants from perturbation theory in r²SCAN, at Γ in one to three of its cells.", "known_error": "In our tests, mostly on vacancies, H and main-group guests in oxides and nitrides, a site's thermodynamic level in HSE06 moved by 0.05 eV in VASP at the same structures (root mean square), by 0.2 in a cell four times as large, and by 0.2 with 60% more starts, which moved a mean of six sites by 0.1. Most hardly moved, and a few by 1 eV or more. Those starts moved HSE06's vertical levels by 0.4 eV, and formation energies in both HSE06 and r²SCAN by 0.2, apart from two sites in Si₃N₄. Where we compared them, HSE06's gaps of such cells lay from about 1.5 eV under measured ones (SiO₂ and AlN) to about 1 over (Nb₂O₅), so whether a level near an edge is in a real film's gap isn't settled.", "check_against_measurements": "We found no measured level of an identified defect in an amorphous nitride. In HSE06, eleven vertical levels in amorphous oxides were 0.9 eV from measured absorption, photoemission and detrapping energies (root mean square), which misses our bar of 0.6, though an absorption also has the attraction that these leave out. The error in a change was 1.2 eV, against 2.1 for predicting none. HSE06's thermodynamic levels in two silicate glasses failed against redox potentials in melts: under 80% of pairs were in order, and changes were worse than predicting none. A melt compensates each charge and these cells don't, and the errors follow the defect's charge, by about 1 eV for each unit.", "definitions": "A level is the Fermi level at which two relaxed charges are equal in energy, whatever barrier lies between them. A vertical level keeps the atoms of its first charge, and has no attraction between electron and hole. Each method's edges are its own highest filled and lowest empty levels of the same cell with nothing added. They can be tail states, and they and the film's own traps can lie on the miscoordinated atoms that a fast quench leaves. U is the level at which a charge gains an electron less that at which it loses one. It is given only at sites where every carrier is on or beside the defect, and the spin on the Pt changes in both steps with no bond between anions made or broken, so its mean needn't be the difference of the mean levels. A carrier counts as spread if under about half of it lies in a sphere of 15 atoms' volume. So small a cell can't hold a shallow, hydrogen-like state. A state with no unpaired electron is spin-restricted. Each method has its own state of each charge, which is the lowest that it found, except that one with a spread carrier has to be 0.7 eV lower to count, and one with a carrier trapped elsewhere 0.5 eV. Charges that weren't tried can be lower, as the film itself can trap further carriers. A bond is any contact within 0.45 Å of the covalent radii's sum that no third atom bridges at over 80°. Formation energies have the Fermi level at the method's own valence edge, and exchange atoms with fcc Pt and Si. They leave out what the glass itself gained, where undoing the defect shows a gain. If the Pt held all the change, its formal valence would be the charge plus 4.", "charges_tried": ["+1", "0", "−1", "−2", "−3"], "charges_left_out_as_too_large_for_the_cell": ["−4"], "sites": 6, "levels": [{"charges": "+1/0", "above_valence_edge_in_hse06_ev": {"mean": 0.52, "standard_deviation": 0.31, "sites": 6}, "below_conduction_edge_in_hse06_ev": {"mean": 3.68, "standard_deviation": 0.3, "sites": 6}, "above_valence_edge_by_site_in_hse06_ev": [0.47, 0.66, 0.49, 1.01, 0.45, 0.07], "above_valence_edge_where_all_carriers_are_on_or_beside_the_defect_in_hse06_ev": {"mean": 0.52, "standard_deviation": 0.47, "sites": 3}, "above_valence_edge_in_r2scan_ev": {"mean": 0.04, "standard_deviation": 0.24, "sites": 6}, "notes_on_hse06": ["At 3 of the 6 sites a carrier lies mainly on the film's atoms beyond the defect's first neighbours at charge +1, in a trap that the film has anyway or that the defect made."]}, {"charges": "0/−1", "above_valence_edge_in_hse06_ev": {"mean": 1.2, "standard_deviation": 0.53, "sites": 6}, "below_conduction_edge_in_hse06_ev": {"mean": 3.01, "standard_deviation": 0.59, "sites": 6}, "above_valence_edge_by_site_in_hse06_ev": [1.72, 0.93, 0.48, 1.58, 0.82, 1.68], "above_valence_edge_in_r2scan_ev": {"mean": 0.76, "standard_deviation": 0.59, "sites": 6}}, {"charges": "−1/−2", "above_valence_edge_in_hse06_ev": {"mean": 1.67, "standard_deviation": 0.46, "sites": 6}, "below_conduction_edge_in_hse06_ev": {"mean": 2.53, "standard_deviation": 0.55, "sites": 6}, "above_valence_edge_by_site_in_hse06_ev": [2.01, 1.26, 1.5, 2.07, 1.08, 2.13], "above_valence_edge_in_r2scan_ev": {"mean": 1.16, "standard_deviation": 0.44, "sites": 6}}, {"charges": "−2/−3", "above_valence_edge_in_hse06_ev": {"mean": 3.14, "standard_deviation": 0.45, "sites": 6}, "below_conduction_edge_in_hse06_ev": {"mean": 1.07, "standard_deviation": 0.46, "sites": 6}, "above_valence_edge_by_site_in_hse06_ev": [2.97, 3.79, 2.86, 3.17, 2.57, 3.51], "above_valence_edge_in_r2scan_ev": {"mean": 2.39, "standard_deviation": 0.43, "sites": 6}}, {"charges": "+1/−1", "above_valence_edge_in_hse06_ev": {"mean": 0.86, "standard_deviation": 0.3, "sites": 6}, "below_conduction_edge_in_hse06_ev": {"mean": 3.35, "standard_deviation": 0.35, "sites": 6}, "above_valence_edge_by_site_in_hse06_ev": [1.09, 0.79, 0.48, 1.3, 0.63, 0.88], "above_valence_edge_where_all_carriers_are_on_or_beside_the_defect_in_hse06_ev": {"mean": 1.09, "standard_deviation": 0.21, "sites": 3}, "above_valence_edge_in_r2scan_ev": {"mean": 0.4, "standard_deviation": 0.36, "sites": 6}, "notes_on_hse06": ["At 3 of the 6 sites a carrier lies mainly on the film's atoms beyond the defect's first neighbours at charge +1, in a trap that the film has anyway or that the defect made."]}], "vertical_levels": [{"from_charge": "+1", "to_charge": "0", "above_valence_edge_in_hse06_ev": {"mean": 1.39, "standard_deviation": 0.86, "sites": 3}, "below_conduction_edge_in_hse06_ev": {"mean": 2.77, "standard_deviation": 0.87, "sites": 3}, "above_valence_edge_by_site_in_hse06_ev": [1.08, null, null, 2.37, null, 0.73], "notes_on_hse06": ["At 3 of the 6 sites there is no value, as a carrier lay away from the defect, the orbital nearest the gap wasn't the defect's, the changed state wasn't found on it, or a calculation failed. The mean leaves such sites out."]}, {"from_charge": "0", "to_charge": "−1", "above_valence_edge_in_hse06_ev": {"mean": 2.23, "standard_deviation": 0.65, "sites": 6}, "below_conduction_edge_in_hse06_ev": {"mean": 1.98, "standard_deviation": 0.63, "sites": 6}, "above_valence_edge_by_site_in_hse06_ev": [3.11, 2.19, 1.29, 2.58, 1.73, 2.48]}, {"from_charge": "−1", "to_charge": "0", "above_valence_edge_in_hse06_ev": {"mean": 0.63, "standard_deviation": 0.21, "sites": 3}, "below_conduction_edge_in_hse06_ev": {"mean": 3.53, "standard_deviation": 0.45, "sites": 3}, "above_valence_edge_by_site_in_hse06_ev": [0.51, null, null, 0.5, null, 0.88], "notes_on_hse06": ["At 3 of the 6 sites there is no value, as a carrier lay away from the defect, the orbital nearest the gap wasn't the defect's, the changed state wasn't found on it, or a calculation failed. The mean leaves such sites out."]}, {"from_charge": "−1", "to_charge": "−2", "above_valence_edge_in_hse06_ev": {"mean": 2.69, "standard_deviation": 0.63, "sites": 6}, "below_conduction_edge_in_hse06_ev": {"mean": 1.52, "standard_deviation": 0.73, "sites": 6}, "above_valence_edge_by_site_in_hse06_ev": [3.08, 2.12, 2.47, 3.15, 1.88, 3.44]}, {"from_charge": "−2", "to_charge": "−1", "above_valence_edge_in_hse06_ev": {"mean": 0.87, "standard_deviation": 0.29, "sites": 5}, "below_conduction_edge_in_hse06_ev": {"mean": 3.36, "standard_deviation": 0.44, "sites": 5}, "above_valence_edge_by_site_in_hse06_ev": [1.01, 0.62, 0.49, 1.12, null, 1.11], "notes_on_hse06": ["At 1 of the 6 sites there is no value, as a carrier lay away from the defect, the orbital nearest the gap wasn't the defect's, the changed state wasn't found on it, or a calculation failed. The mean leaves such sites out."]}, {"from_charge": "−2", "to_charge": "−3", "above_valence_edge_in_hse06_ev": {"mean": 4.75, "standard_deviation": 0.43, "sites": 6}, "below_conduction_edge_in_hse06_ev": {"mean": -0.54, "standard_deviation": 0.32, "sites": 6}, "above_valence_edge_by_site_in_hse06_ev": [4.93, 5.36, 4.2, 4.77, 4.93, 4.32], "notes_on_hse06": ["At all 6 sites it lies within the conduction band."]}, {"from_charge": "−3", "to_charge": "−2", "above_valence_edge_in_hse06_ev": {"mean": 1.95, "standard_deviation": 0.44, "sites": 6}, "below_conduction_edge_in_hse06_ev": {"mean": 2.25, "standard_deviation": 0.53, "sites": 6}, "above_valence_edge_by_site_in_hse06_ev": [2.09, 1.93, 1.69, 2.04, 1.34, 2.65]}], "u_by_charge_in_hse06_ev": {"0": {"mean": 1.14, "standard_deviation": 0.53, "sites": 3}, "−1": {"mean": 0.47, "standard_deviation": 0.28, "sites": 6}, "−2": {"mean": 1.47, "standard_deviation": 0.56, "sites": 6}}, "states_in_hse06": [{"charge": "+1", "sites_by_where_its_carriers_lie": {"on or beside the defect": 3, "some trapped elsewhere in the film": 3}, "sites_where_it_is_the_lowest_of_the_charges_tried_somewhere_in_the_gap": 6, "sites_by_unpaired_electrons": {"1": 6}, "sites_by_element_with_most_spin": {"N": 6}, "the_guests_spin_and_bonds_are_of": "the 3 of these sites with no carrier elsewhere", "spin_on_the_added_Pt_where_the_state_has_unpaired_electrons": {"mean": 0.21, "standard_deviation": 0.03, "sites": 3}, "bonds_of_the_added_Pt": {"N": {"mean_number": 4.0, "mean_length_angstrom": 1.96}}, "formation_energy_in_r2scan_ev": {"mean": 6.26, "standard_deviation": 0.88, "sites": 6}}, {"charge": "0", "sites_by_where_its_carriers_lie": {"on or beside the defect": 6}, "sites_where_it_is_the_lowest_of_the_charges_tried_somewhere_in_the_gap": 5, "sites_by_unpaired_electrons": {"0": 6}, "bonds_of_the_added_Pt": {"N": {"mean_number": 4.0, "mean_length_angstrom": 2.0}}, "formation_energy_in_r2scan_ev": {"mean": 6.3, "standard_deviation": 0.81, "sites": 6}}, {"charge": "−1", "sites_by_where_its_carriers_lie": {"on or beside the defect": 6}, "sites_where_it_is_the_lowest_of_the_charges_tried_somewhere_in_the_gap": 6, "sites_by_unpaired_electrons": {"1": 6}, "sites_by_element_with_most_spin": {"Pt": 6}, "spin_on_the_added_Pt_where_the_state_has_unpaired_electrons": {"mean": 0.46, "standard_deviation": 0.05, "sites": 6}, "bonds_of_the_added_Pt": {"N": {"mean_number": 4.2, "mean_length_angstrom": 2.07}}, "formation_energy_in_r2scan_ev": {"mean": 7.06, "standard_deviation": 1.12, "sites": 6}}, {"charge": "−2", "sites_by_where_its_carriers_lie": {"on or beside the defect": 6}, "sites_where_it_is_the_lowest_of_the_charges_tried_somewhere_in_the_gap": 6, "sites_by_unpaired_electrons": {"0": 6}, "bonds_of_the_added_Pt": {"N": {"mean_number": 3.8, "mean_length_angstrom": 2.09}, "Si": {"mean_number": 0.3, "mean_length_angstrom": 2.59}}, "formation_energy_in_r2scan_ev": {"mean": 8.22, "standard_deviation": 1.48, "sites": 6}}, {"charge": "−3", "sites_by_where_its_carriers_lie": {"on or beside the defect": 6}, "sites_where_it_is_the_lowest_of_the_charges_tried_somewhere_in_the_gap": 6, "sites_by_unpaired_electrons": {"1": 6}, "sites_by_element_with_most_spin": {"Pt": 6}, "spin_on_the_added_Pt_where_the_state_has_unpaired_electrons": {"mean": 0.56, "standard_deviation": 0.04, "sites": 6}, "bonds_of_the_added_Pt": {"N": {"mean_number": 3.5, "mean_length_angstrom": 2.17}, "Si": {"mean_number": 0.7, "mean_length_angstrom": 2.31}}, "formation_energy_in_r2scan_ev": {"mean": 10.61, "standard_deviation": 1.84, "sites": 6}}], "film": {"cells": 6, "atoms_in_a_cell": {"N": 64, "Si": 48}, "atoms_of_all_its_cells_by_number_of_bonds_in_r2scan": {"N": {"2": 9, "3": 355, "4": 20}, "Si": {"4": 277, "5": 11}}, "density_in_r2scan_rvv10_g_per_cm3": 3.07, "static_dielectric_constant_in_r2scan": 8.51, "electronic_dielectric_constant_in_r2scan": 4.21, "gap_in_hse06_ev": 4.21, "gap_in_r2scan_ev": 3.29, "cells_found_to_trap_one_hole_stably_with_nothing_added_in_hse06": "6 of 6", "level_of_that_hole_above_valence_edge_in_hse06_ev": {"mean": 0.37, "standard_deviation": 0.08, "sites": 6}, "cells_found_to_trap_one_electron_stably_with_nothing_added_in_hse06": "6 of 6", "level_of_that_electron_above_valence_edge_in_hse06_ev": {"mean": 3.05, "standard_deviation": 0.23, "sites": 6}}, "run_times": ["a batch of r²SCAN relaxations in our DFT code, 181 runs (112 atoms): 10 to 897 s each on 16 vCPUs (AMD EPYC, Intel Xeon).", "a batch of HSE06 relaxations in our DFT code, 46 runs (112 atoms): 22 to 1,608 s each on 16 vCPUs (AMD EPYC, Intel Xeon).", "a batch of HSE06 single points in our DFT code, 6 runs (112 atoms): 150 to 286 s each on 16 vCPUs (AMD EPYC)."]}